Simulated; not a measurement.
{"formula": "ZrSiO4", "space_group": "I4_1/amd", "property": "a first look at the mean thermal expansion and, from orthorhombic up, each axis's", "method": {"name": "quasi-harmonic phonons in a learned potential, starting from the crystal as relaxed in r²SCAN", "program": "the learned potential PET-OMat", "settings": {"potential": "PET-OMat"}, "run_in": "PET-OMat", "by_quantity": ["bulk modulus: PET-OMat, Reuss's bound at 300 K, on a structure that the potential relaxed and DFT didn't", "Grüneisen parameter: PET-OMat, quasi-harmonic to first order, on a structure that the potential relaxed and DFT didn't, at 300 K", "heat capacity: PET-OMat, quasi-harmonic to first order, at constant pressure, on a structure that the potential relaxed and DFT didn't, at 300 K", "linear thermal expansion: PET-OMat, quasi-harmonic to first order, on a structure that the potential relaxed and DFT didn't, at 300 K; a mean over directions", "mean linear thermal expansion: PET-OMat, quasi-harmonic to first order, on a structure that the potential relaxed and DFT didn't; a mean over directions"], "in_general": "The potential, not DFT, relaxes the crystal, whose phonons are calculated with it pulled and pushed. Grüneisen's relation gives the expansion, at the volume of 0 K. A potential's phonons can change erratically with strain. Which axis expands most is often wrong. The potential gives the forces and stresses. Our own scripts relax the crystal and take its compliance and force constants by finite differences, phonopy interpolates those, and the scripts sum over the modes.", "caveats": ["This first-order formula was chosen here over the full quasi-harmonic one because it matched measured expansions better, and this crystal may have been among those compared."]}, "caution": "Some of these results are doubtful; see the notes after them.", "values": {"mean_linear_thermal_expansion_at_300_K_by_a_learned_potential_in_10⁻⁶/K": 3.5, "mean_linear_thermal_expansion_from_300_to_1000_K_by_a_learned_potential_in_10⁻⁶/K": 4.7, "mean_Grüneisen_parameter_at_300_K_by_a_learned_potential": 0.82, "thermal_pressure_coefficient_at_300_K_by_a_learned_potential_in_MPa/K": 2.06, "Reuss_bulk_modulus_at_300_K_by_a_learned_potential_in_GPa": "195.9 (and 202.7 at 0 K without vibrations)", "heat_capacity_at_constant_pressure_at_300_K_by_a_learned_potential_in_J/(K·mol_of_atoms)": 17.1, "thermal_expansion_along_a_at_300_K_by_a_learned_potential_in_10⁻⁶/K": 3.2, "thermal_expansion_along_b_at_300_K_by_a_learned_potential_in_10⁻⁶/K": 3.2, "thermal_expansion_along_c_at_300_K_by_a_learned_potential_in_10⁻⁶/K": 4.0}, "structure": {"origin_choice": 2, "cell": {"a": 6.624, "c": 5.988}, "sites": [["Zr", "4a", 0, 0.75, 0.125], ["Si", "4b", 0, 0.25, 0.375], ["O", "16h", 0, 0.066, 0.1959]], "relaxed_in": "r²SCAN", "starting_structure": "a measured one from the Crystallography Open Database"}, "notes_on_the_results": {"notes": ["Thermal expansion, quasi-harmonic to first order, in the learned potential PET-OMat, which learned PBE. The potential itself relaxed the crystal, to 11.20 Å³ per atom, and every value here is for that structure, which DFT didn't relax. The phonons are on a dense mesh, with the crystal pulled and pushed a little. The axes are those of its cell in I4_1/amd, with a = 6.67 and c = 6.04 Å. The values along them are very unsure: the length of our pulls alone can part two equivalent directions by 10 × 10⁻⁶/K, as it did when hcp Zr was treated as orthorhombic. It leaves out electrons, spins, defects, melting and other changes of phase, and any anharmonicity beyond the modes' shift with strain.", "At 300 K the mean linear coefficient is 3.5 × 10⁻⁶/K: 3.2 across c and 4.0 along c. The mean coefficient is 1.0 at 100 K, 2.5 at 200 K, 4.1 at 400 K, 4.5 at 500 K, 4.9 at 700 K, 5.2 at 1000 K and 5.3 at 1300 K, and averages 4.7 from 300 to 1000 K. The modes and the stiffness are kept as at 0 K, so a real crystal's coefficient usually rises further when hot.", "At 300 K the coefficient is the mean Grüneisen parameter, 0.82, times the heat capacity, 2.52 J/(K cm³), over three times the bulk modulus, 197.4 GPa by Reuss's bound, all at the volume that zero-point motion gives at 0 K. The first two multiply to the thermal pressure coefficient, by which the pressure rises at fixed volume: 2.06 MPa/K.", "The lowest third of the modes, at 201 cm⁻¹ on average and with 51% of their kinetic energy on O, have a Grüneisen parameter of 0.53, and add 1.0 × 10⁻⁶/K to the mean coefficient. For the middle third (371 cm⁻¹, 76% on O) those are 1.10 and 1.8, and for the highest (789 cm⁻¹, 73% on O) 0.95 and 0.7.", "If the cell were held, the thermal pressure would grow by 1.92 across c and 2.64 along c, in MPa/K. The compliances that turn that into strain, at the volume of 0 K, are S₁₁ + S₁₂ = 3.05, S₁₃ = −1.01 and S₃₃ = 2.99 per TPa.", "Zero-point motion changes the static crystal's volume by +0.61%, and warming to 300 K by a further +0.16%. That takes the bulk modulus from the static crystal's 202.7 GPa to 195.9. The heat capacity at 300 K is 17.1 J/(K·mol of atoms) at constant volume, and 17.1 at constant pressure."], "on_the_method": {"caveats": ["The phonons are on a dense mesh, with the crystal pulled and pushed a little. The axes are those of its cell in I4_1/amd, with a = 6.67 and c = 6.04 Å. The values along them are very unsure: the length of our pulls alone can part two equivalent directions by 10 × 10⁻⁶/K, as it did when hcp Zr was treated as orthorhombic. It leaves out electrons, spins, defects, melting and other changes of phase, and any anharmonicity beyond the modes' shift with strain."]}}, "run_times": {"this_calculation": ["The learned potential PET-OMat, relaxation (12 atoms): 8 s on 4 vCPUs (AMD EPYC).", "The learned potential PET-OMat, relaxation, and quasi-harmonic phonons in supercells (12-atom unit cell): 87 s on 4 vCPUs (AMD EPYC).", "Together these used 6.3 vCPU-minutes."]}}